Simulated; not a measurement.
{"formula": "MgTi2Pd4Zn", "space_group": "R-3m", "property": "relaxed structure and formation energy", "method": {"name": "r²SCAN", "program": "dft", "known_error": "On alloys and other crystals with few anions or none in our tests, it missed measured formation enthalpies by 0.05 eV per atom and volumes by 1.5% on average. Its competing phases and elements may have used any of our builds. Put on one zero, their energies agreed within 0.13 meV per atom in nine of ten, but about one magnetic run in fifty ended in another state."}, "notes": ["A learned potential took the relaxation's first steps, and DFT finished it. No distortion of lower symmetry was looked for, except any that an order of spins or orbitals brings, so the crystal may be unstable against one.", "The hull is built from a list of measured and predicted phases of these elements, in the same method. Most of those were relaxed by a learned potential and then loosely by DFT, which in a few left the potential's cell as it was.", "In our tests the cohesive energies of 22 transition metals missed by 0.4 eV per atom on average, and a compound carries its elements' errors in proportion.", "The states at the Fermi level are averaged over about 0.1 eV.", "A label such as Pd1 counts that element's sites, in the structure's order.", "Our list of phases has no other structure of this formula, so none was compared."], "structure": {"cell": {"a": 4.408, "c": 21.626}, "sites": [["Mg", "3a", 0, 0, 0], ["Ti", "6c", 0, 0, 0.2479], ["Pd", "6c", 0, 0, 0.1253], ["Pd", "6c", 0, 0, 0.3761], ["Zn", "3b", 0, 0, 0.5]], "relaxed_in": "r²SCAN", "before_relaxation": {"source": "a calculated one from the Alexandria database", "space_group": "R-3m", "cell": {"a": 4.44, "c": 21.808}, "sites": [["Mg", "3a", 0, 0, 0], ["Ti", "6c", 0, 0, 0.2482], ["Pd", "6c", 0, 0, 0.1254], ["Pd", "6c", 0, 0, 0.3756], ["Zn", "3b", 0, 0, 0.5]]}}, "values": {"formation_energy_eV_per_atom": -0.599, "energy_above_hull_meV_per_atom": 43, "cohesive_energy_eV_per_atom": 4.22, "band_gap_eV": 0.0, "states_at_fermi_level_per_eV_per_atom": 0.7, "unenhanced_sommerfeld_coefficient_mJ_per_K2_per_mol_of_atoms": 1.65, "density_g_per_cm3": 8.36, "volume_Å3_per_atom": 15.17, "magnetic_order": "none", "dimensions_of_bonding": 3, "is_polar": false, "nearest_neighbours_Å": {"Ti–Pd": 2.65, "Pd–Zn": 2.68, "Mg–Pd": 2.71}, "neighbours": {"Mg": "8 Pd at 2.71 Å and 6 Ti at 3.15 Å", "Ti": "8 Pd at 2.65 to 2.77 Å, 3 Zn at 3.09 Å and 3 Mg at 3.15 Å", "Pd1": "4 Ti (1 at 2.65 and 3 at 2.69 Å), 3 Zn at 2.70 Å, 1 Mg at 2.71 Å and 6 Pd at 3.11 Å", "Pd2": "1 Zn at 2.68 Å, 4 Ti (3 at 2.71 and 1 at 2.77 Å), 3 Mg at 2.71 Å and 6 Pd (3 at 3.11 and 3 at 3.15 Å)", "Zn": "8 Pd (2 at 2.68 and 6 at 2.70 Å) and 6 Ti at 3.09 Å"}, "lowest_mixture_of_other_formulas": [{"formula": "Ti2Pd3Zn", "space_group": "P4mm", "share_of_atoms": 0.75, "formation_energy_eV_per_atom": -0.617, "structure_is_by_analogy": true}, {"formula": "MgPd", "space_group": "Pm-3m", "share_of_atoms": 0.25, "formation_energy_eV_per_atom": -0.717, "structure_is_from": "the Materials Project"}], "energy_above_that_mixture_meV_per_atom": 43}, "notes_on_the_results": {"notes": ["The formation energy is relative to hcp Mg, ω-Ti (lower in r²SCAN than its usual form), fcc Pd (ferromagnetic in r²SCAN, unlike the real metal; the moments lower that metal by about 10 meV per Pd atom) and hcp Zn.", "No lower state came from starting with parallel or opposed spins."]}, "run_times": {"relaxation_and_ground_state": ["The learned potential PET-MAD, first guess at the structure, which DFT may not use (8 atoms): 18 s on 4 vCPUs (AMD EPYC).", "r²SCAN single point, 9 runs: from 7 s (8 atoms, 256 k-points, light settings) to 23 s (16 atoms, 128 k-points, spin-polarised, light settings) on 4 vCPUs (AMD EPYC), summing to 2.1 min.", "r²SCAN single point, 2 runs (16 atoms, 128 k-points, spin-polarised, light settings): 14 to 20 s each on 16 vCPUs (AMD EPYC).", "r²SCAN relaxation (8 atoms, 338 k-points, 5 steps): 13 s on 4 vCPUs (AMD EPYC).", "r²SCAN single point with band energies (8 atoms, 392 k-points, bands at 180 k-points): 25 s on 4 vCPUs (AMD EPYC).", "Together these used 21 vCPU-minutes."]}}